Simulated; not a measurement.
{"formula": "Ag2Te4O11", "space_group": "P-1", "property": "surface energy and band edges", "of": {"face": "(1 0 0)", "termination": "O (out of AgTeO4), with half a plane of Ag2Te2 at 1.40 Å, O at 1.73 Å, O at 1.86 Å, AgTeO3 (out of AgTeO4) at 2.77 Å and 3 O at 3.82 Å beneath it as cut"}, "method": {"name": "r²SCAN on a slab, with HSE06 for the band edges that are marked so", "program": "dft", "known_error": "In our tests on ten faces, ionisation energies were on average 0.4 eV off in HSE06 and 0.8 in r²SCAN, and up to 1.1 and 1.7 too low (MgO), and seven faces' affinities 0.3 and 0.4 eV off on average, and up to 0.9 and 1.2; the surface energy is untested."}, "notes": ["The band edges given are the crystal's own.", "The surface stress is rough: in our test on one face of a metal, it went from 0.8 to 1.9 N/m with the mesh and the thickness.", "The cut isn't flat, but goes round some atoms.", "The slab is bare and stoichiometric. A learned potential (PET-OMat) chose its cut and starting positions, from which r²SCAN relaxed it, with its middle held. A reconstruction may have been missed.", "The values leave out spin–orbit coupling.", "The remaining notes are on the crystal's structure and ground state.", "r²SCAN puts Cu's and Ag's filled d levels too high, so such a compound's gap is typically 0.8 to 1.5 eV too narrow, and can close."], "caution": "Some of these results are doubtful; see the notes after them.", "structure": {"cell": {"a": 7.303, "b": 7.401, "c": 9.671, "alpha": 95.39, "beta": 93.33, "gamma": 119.51}, "sites": [["Ag", "2i", 0.0106, 0.3239, 0.1489], ["Ag", "2i", 0.2302, 0.2207, 0.4883], ["Te", "2i", -0.0041, 0.181, 0.8285], ["Te", "2i", 0.2247, 0.7145, 0.4985], ["Te", "2i", 0.4862, 0.6876, 0.8102], ["Te", "2i", 0.4892, 0.1921, 0.8135], ["O", "2i", 0.0592, 0.8013, 0.3625], ["O", "2i", 0.079, 0.4402, 0.3991], ["O", "2i", 0.2048, 0.1067, 0.7412], ["O", "2i", 0.2151, 0.5031, 0.8612], ["O", "2i", 0.2324, 0.1339, 0.235], ["O", "2i", 0.2297, 0.7325, 0.123], ["O", "2i", 0.3866, 0.8908, 0.7995], ["O", "2i", 0.3923, 0.1825, 0.9971], ["O", "2i", 0.3938, 0.5932, 0.6152], ["O", "2i", 0.4109, 0.5079, 0.1687], ["O", "2i", 0.4656, 0.8118, 0.3811]], "relaxed_in": "r²SCAN", "starting_structure": "a calculated one from the Materials Project", "slab": {"atoms": 102, "thickness_A": 18.9, "surface_cell": {"a": 7.4, "b": 9.67, "gamma": 95.4}}}, "values": {"surface_energy_J_per_m2": 0.82, "ionisation_energy_eV": 6.14, "electron_affinity_eV": 4.28, "ionisation_energy_hse06_eV": 6.93, "electron_affinity_hse06_eV": 4.13, "work_function_eV": 5.99, "gap_at_face_eV": 0.0, "tensile_surface_stress_averaged_over_directions_N_per_m": 0.4, "outer_atoms_move_out_from_slab_middle_A": {"O": -0.48}}, "ground_state": {"method": "r²SCAN", "program": "dft", "energy_above_hull_meV_per_atom": 0, "magnetic_order": "none"}, "notes_on_the_results": {"notes": ["Relaxing moves O atoms by up to 1.4 Å, so the values are of a face that has rearranged, and may no longer end as it was cut.", "The face has states of its own at the Fermi level. Moments or a larger reconstruction could open a gap and lower the energy.", "HSE06 was run on a mesh that is coarse for a slab with no gap, so its band edges are less sure.", "The surface stress isn't converged with thickness: a thinner slab gives -0.4 N/m.", "The cut breaks 8.4 Te–O (1.90 to 2.28 Å), 5.6 Ag–O (2.58 to 2.64 Å) and 2.8 Ag–Te (3.16 Å) bonds per nm², besides 5.6 Ag–O (2.95 to 3.11 Å) contacts, for the two new faces together."]}, "run_times": {"this_property": ["The learned potential PET-OMat, first guess at the structure, which DFT may not use (34 atoms): 17 s on 4 vCPUs (AMD EPYC).", "The learned potential PET-OMat, screening and relaxations of candidate slabs, 3 runs (at most 128 atoms): from 2.5 min (1 face) to 15 min (14 faces) on 16 vCPUs, summing to 21 min.", "r²SCAN relaxation in a fixed cell, 2 runs (68 atoms, 9 k-points, cell with vacuum, 12 steps): 57 to 85 s each on 16 vCPUs (AMD EPYC).", "r²SCAN relaxation in a fixed cell (102 atoms, 9 k-points, cell with vacuum, 7 steps): 5 s on one H100 GPU.", "r²SCAN single point, 5 runs: from 20 s (34 atoms, 3×3×3 k-mesh) to 90 s (102 atoms, 9 k-points, cell with vacuum) on 4 vCPUs, summing to 4.0 min.", "r²SCAN single point (34 atoms, 528 k-points): 1.9 min on 16 vCPUs (AMD EPYC).", "r²SCAN relaxation in a fixed cell, 8 runs (cell with vacuum): from 67 s (68 atoms, 6 k-points, 12 steps) to 6.6 min (102 atoms, 20 k-points, 9 steps) on 16 vCPUs (Intel Xeon), summing to 22 min.", "r²SCAN single point, 13 runs: from 16 s (68 atoms, 9 k-points, cell with vacuum) to 9.2 min (102 atoms, 48 k-points, cell with vacuum) on 16 vCPUs, summing to 18 min.", "r²SCAN single point with band energies, 5 runs: from 16 s (34 atoms, 24 k-points, bands at 1 k-point) to 3.8 min (102 atoms, 48 k-points, bands at 17 k-points, cell with vacuum) on 16 vCPUs, summing to 10 min.", "HSE06 single point with band energies (34 atoms, 24 k-points, bands at 7 k-points): 55 s on 32 vCPUs (Intel Xeon).", "HSE06 single point, 5 runs (68 atoms, cell with vacuum): from 1.8 min (4 k-points) to 7.7 min (9 k-points) on 16 vCPUs, summing to 16 min.", "r²SCAN single point with band energies (102 atoms, 9 k-points, bands at 20 k-points, cell with vacuum): 5 s on one H100 GPU.", "r²SCAN single point with band energies (34 atoms, 18 k-points, bands at 1 k-point): 14 s on 4 vCPUs (Intel Xeon 6975P-C).", "Together these used 25 vCPU-hours and 10 s of an H100.", "These runs were for 5 cuts of its faces together."]}}